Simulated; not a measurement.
{"formula": "HfVF6", "space_group": "C2/m", "property": "orbital make-up of the electronic states", "method": {"name": "r²SCAN+U (U = 1 eV on V), with Löwdin's projections of the states", "program": "our DFT code", "known_error": "In our tests on eleven compounds of Cr to Ni, VASP's U, which acts on other orbitals than our DFT code's, gave the d states 1 to 9 points more of the valence edge, in one made the lowest empty state another band's, and moved the d states' centre up by up to 0.4 eV and the anion's p down by up to 0.6 in the five where those were compared, while another choice of orbitals often changes a share by 10 to 60% of itself."}, "notes": ["Our DFT code projects the states on free atoms' orbitals, made orthogonal by Löwdin's method, and our own script averages over energy, so counts and shares are approximate.", "A shell's centre is the mean energy of the middle 80% of its filled states, over all its element's atoms, and its marks are the means around their 10% and 90% points. Its count includes its share of the bonds, so a formally empty shell has one too.", "What a shell has below the lowest energy that is counted, as in the 2s bands of N, O and F, is left out, so its count can be short.", "Energies are from the valence-band top, and states are counted down to −12 eV. A shell may have gaps between its marks, so its centre is a mean and needn't be a level. Weight in a distant band can pull a mark far out, and the centre too.", "The U lowers the filled states of the shell that it acts on and raises the empty ones, so these figures depend on its size.", "The shares of the highest filled and the lowest empty state are means over any states that are degenerate with them. Those within 0.3 eV can differ, since a flatter band nearby can outweigh that state.", "The rest of the states lies in shells that aren't named, such as most elements' outer s, or in no orbital, as between the atoms. At the lowest empty state it is so large that the named shells are a poor description. Most metals' empty p shells aren't projected on, so their neighbours' counts and shares take in part of that weight.", "These states are calculated without spin–orbit coupling, which would split Hf 5d.", "The remaining notes are on the crystal's structure and ground state.", "In our tests on five chlorides and bromides, the gap in r²SCAN with a U was up to 1.5 eV too narrow. We have tested no fluoride, whose gap may be several eV too narrow.", "r²SCAN+U can choose the wrong magnetic order, or give one to a crystal that really has none."], "values": {"filled_shells": {"Hf 5d": {"electrons_per_atom": 1.4, "centre_eV": -7.46, "lower_mark_eV": -8.4, "upper_mark_eV": -6.2}, "V 3d": {"electrons_per_atom": 3.4, "centre_eV": -0.67, "lower_mark_eV": -6.8, "upper_mark_eV": 0.0}, "F 2p": {"electrons_per_atom": 5.6, "centre_eV": -6.53, "lower_mark_eV": -8.1, "upper_mark_eV": -5.6}}, "shares_within_0.3_eV_of_the_valence_band_top_percent": {"V 3d": 92, "F 2p": 6, "Hf 5d": 2}, "shares_within_0.3_eV_of_the_conduction_band_bottom_percent": {"Hf 5d": 71, "F 2p": 12, "V 3d": 9, "the rest": 9}, "shares_of_the_highest_filled_state_percent": {"V 3d": 92, "F 2p": 8}, "shares_of_the_lowest_empty_state_percent": {"the rest": 100}}, "structure": {"cell": {"a": 9.853, "b": 5.761, "c": 5.687, "beta": 125.25}, "sites": [["Hf", "2a", 0, 0, 0], ["V", "2d", 0, 0.5, 0.5], ["F", "4i", 0.2454, 0, 0.1891], ["F", "8j", 0.0281, 0.2454, 0.2737]], "relaxed_in": "r²SCAN+U (U = 1 eV on V)", "starting_structure": "a calculated one from the Alexandria database"}, "ground_state": {"method": "r²SCAN+U", "program": "our DFT code", "energy_above_hull_meV_per_atom": 0, "magnetic_order": "antiferromagnetic"}, "run_times": {"this_property": ["Our DFT code, r²SCAN+U single point with density of states (16 atoms, 75 k-points, 700-point k-mesh for the density of states, spin-polarised): 1.9 min on 16 vCPUs (AMD EPYC)."]}}